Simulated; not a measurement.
{"material": "amorphous SiO₂/largely crystalline HfO₂ with an oxide layer of 50% Nb and 50% Zr, at 10.9×10¹⁴ cations/cm²", "family": "thinner and thicker dipole layers between amorphous silica and largely crystalline hafnia", "design": {"dopant": "Zr", "codopant": "Nb", "share": 50, "cations": 12}, "added_cations_1e14_per_cm2": {"Nb": 5.44, "Zr": 5.44}, "method": "Learned potentials made this structure. NEP89 quenched the two films, and PET-MAD relaxed them, and then, with every mass set to 25 u, melted the middle of the stack at 5000 K, held it at 3200 K for 4.5 ps, cooled it to 1400 K in 9 ps and then to 100 K, and relaxed it. r²SCAN at 500 eV (PAW, Γ point, dipole correction) then relaxed it for up to 12 steps, towards 0.12 eV/Å. Atoms tagged 0 stayed where the potentials put them, and those tagged 2 moved as one body. The undoped stacks' and crystalline oxides' values were calculated beforehand in the DFT code, with the same PAW files. A threshold shift is the vacuum step of a blank, which is the same stack with a layer of HfO₂, less this stack's. The blank's layer has as many cations as this one. What HSE06 adds to the blank is taken from a blank with eight. No cell was tested for whether bonds still join the silica to the hafnia.", "check_against_measurements": "At this dose the method failed its check. With La, Al and Y, mean shifts from the blank were 0.37 V off, where predicting no shift gives 0.29, though the three came out in the measured order. From the stack with no layer, which wasn't the check's zero, they were 0.20 V off. The measured values were interpolated or scaled from other doses, and the other elements and quantities are unchecked at this one. No measured shift was compared for Nb. No measured shift was compared for Zr.", "limits": "There is no silicon channel, gate metal or fixed charge, and the layer was put at the interface by hand. The potentials have no explicit long-range electrostatics. PET-MAD's energies favour large dipoles more than r²SCAN's do, so it probably exaggerates differences between layers. The slab's free faces can set its gap. The melt's height is fixed by an assumed volume for each oxide, which the added thickness mostly repeats.", "note": "This is one small glass. Its step scatters from glass to glass by 0.6 to 1.2 V, depending on the layer, so only the mean of many is a prediction. A state's shares are as the DFT code divides it among the atoms, and another division would give other shares.", "zero_of_the_shifts": "The blank only adds HfO₂ to HfO₂, which should shift nothing, yet its vacuum step lies 0.41 ± 0.05 V from that of the stack with no layer, for an unknown cause. So the zero of these shifts is unsure by about that much, and those from the blank were mostly more negative than the measured ones. This layer's mean shift is negative from the blank and positive from the stack with no layer, so the calculation doesn't show which way it moves a threshold.", "threshold_shift_of_all_cells_V": {"mean": -0.252, "standard_error": 0.07, "cells": 127, "mean_from_the_stack_with_no_layer": 0.148}, "r2SCAN": {"vacuum_step_hafnia_less_silica_eV": -1.652, "slab_gap_eV": 3.666, "highest_filled_state_shares": {"Si": 0.0, "O": 0.96, "Hf": 0.02, "Zr": 0.0, "Nb": 0.02}, "lowest_empty_state_shares": {"Si": 0.01, "O": 0.32, "Hf": 0.02, "Zr": 0.13, "Nb": 0.52}, "threshold_shift_V": 0.606, "largest_force_left_eV_per_angstrom": 0.113, "dopants": {"Nb": {"effective_coordination_number": 4.38, "oxygen_bond_angstrom": 1.897, "share_of_its_oxygens_on_Si": 0.41, "share_of_its_oxygens_on_Hf": 0.26}, "Zr": {"effective_coordination_number": 5.63, "oxygen_bond_angstrom": 2.099, "share_of_its_oxygens_on_Si": 0.33, "share_of_its_oxygens_on_Hf": 0.5}}, "Si_O_Si_bridges": 38, "oxygens_on_one_Si": 20, "O_O_bonds": 0}, "structure_from_the_learned_potentials": {"cell_angstrom": [10.5, 10.5, 31.0], "elements": "Si O O Si Si Si Si O O Si Si O Si O O O O O O Si O O Si O O O O Si O Si O Si O O O O O O Si O O O Si O Si O Si Si O Si O Si Si O O Si O O O O O O O Si O Si O O O O O O O O O Hf Hf Hf O O O Hf O Hf O Hf O Hf Hf Hf O O O Hf O O Hf Hf O O Hf Hf O O O Hf O O Hf O O Hf O O O O O Hf Hf O O Hf O O Hf O O Hf Hf O O O O O O O O O O O Hf O O O Zr Nb O O O Nb O O Zr O O Nb O O O O O O Nb O Zr O O Nb O O Nb O Zr O O O Zr O O Zr O O O", "tags": "000110000011010101110110011001011111011101001111100011011110010010101010121212222212222122112112112121211122111211212122112212222111211211211122111111111111111111111111111111111111111", "positions_angstrom": [[0.76, 0.581, 5.92], [4.452, 4.374, 8.086], [8.65, 3.185, 6.809], [2.912, 3.771, 12.239], [8.5, 5.288, 9.921], [4.683, 7.5, 6.619], [5.706, 1.906, 6.012], [0.191, 9.733, 6.627], [2.17, 0.05, 5.268], [8.631, 1.666, 6.22], [4.936, 7.447, 12.046], [4.688, 6.164, 12.965], [9.533, 9.768, 7.769], [0.025, 4.368, 14.832], [4.379, 6.017, 6.007], [10.139, 0.97, 17.691], [1.183, 1.844, 6.845], [0.768, 8.858, 14.471], [7.558, 4.289, 10.751], [10.496, 8.289, 13.198], [5.341, 3.475, 5.748], [5.685, 10.287, 9.501], [7.387, 3.02, 11.737], [3.704, 10.429, 7.522], [3.813, 7.754, 7.975], [4.71, 8.824, 12.872], [9.239, 6.154, 11.075], [9.352, 4.511, 7.413], [2.787, 3.875, 6.109], [0.823, 1.209, 16.538], [4.206, 8.718, 5.629], [5.39, 4.923, 17.054], [10.269, 9.844, 9.258], [8.763, 2.579, 12.519], [0.049, 6.628, 13.269], [6.862, 10.078, 11.877], [7.197, 1.58, 5.47], [4.54, 0.725, 11.718], [3.211, 4.375, 9.203], [6.782, 1.892, 10.733], [8.646, 0.603, 7.462], [3.594, 4.19, 10.783], [1.56, 3.396, 7.057], [2.054, 3.38, 8.602], [3.106, 7.344, 9.372], [10.452, 6.989, 16.992], [0.93, 5.428, 13.954], [3.136, 1.154, 10.974], [1.785, 8.233, 9.571], [7.62, 7.162, 7.768], [9.89, 1.242, 5.227], [4.726, 0.668, 8.553], [5.983, 0.511, 10.938], [8.068, 0.218, 13.981], [8.622, 8.436, 7.765], [0.95, 9.392, 10.304], [7.49, 6.443, 9.242], [3.777, 1.57, 9.524], [6.572, 7.378, 11.725], [9.582, 4.357, 9.009], [0.354, 4.46, 6.778], [1.68, 4.748, 12.695], [4.675, 0.869, 5.293], [4.265, 4.461, 6.462], [2.015, 0.045, 10.679], [3.661, 10.243, 5.897], [2.556, 5.852, 9.17], [8.454, 5.859, 7.184], [7.489, 5.659, 13.744], [5.608, 1.663, 7.63], [8.856, 8.371, 13.246], [6.298, 7.531, 6.881], [2.333, 5.058, 21.878], [6.53, 1.583, 25.771], [5.078, 10.126, 16.69], [5.092, 1.582, 24.245], [6.183, 1.628, 20.238], [10.347, 5.077, 24.241], [6.204, 10.331, 23.958], [8.975, 5.076, 25.709], [3.678, 6.837, 23.766], [10.342, 1.581, 24.242], [10.032, 1.562, 22.166], [5.089, 8.583, 24.251], [3.676, 10.335, 23.763], [7.677, 10.33, 25.343], [8.936, 3.322, 23.758], [3.265, 6.955, 21.64], [7.68, 6.829, 25.343], [7.68, 3.326, 25.341], [2.228, 1.595, 22.008], [7.408, 10.146, 19.906], [3.719, 8.587, 25.723], [0.802, 1.608, 20.553], [7.543, 5.165, 21.837], [8.93, 6.832, 23.758], [3.435, 10.477, 21.584], [8.696, 10.228, 21.663], [1.278, 8.582, 25.77], [10.065, 5.104, 22.08], [2.427, 6.832, 25.348], [8.65, 3.327, 21.661], [6.213, 3.33, 23.95], [4.877, 8.456, 18.453], [1.523, 2.625, 16.923], [6.03, 1.494, 16.492], [0.964, 3.329, 23.95], [6.536, 5.078, 25.771], [3.516, 10.111, 18.112], [7.098, 7.697, 17.27], [1.858, 6.766, 20.177], [2.429, 3.329, 25.344], [4.842, 1.616, 22.036], [10.036, 8.489, 21.989], [0.956, 6.831, 23.957], [4.78, 6.758, 20.39], [0.954, 10.332, 23.957], [8.644, 6.87, 21.656], [2.425, 10.333, 25.347], [8.971, 8.582, 25.713], [2.1, 3.275, 20.088], [6.08, 5.072, 20.359], [3.72, 1.582, 25.719], [3.685, 3.328, 23.762], [3.523, 3.337, 21.688], [6.205, 6.832, 23.96], [1.283, 5.079, 25.77], [10.341, 8.582, 24.243], [5.096, 5.079, 24.246], [9.869, 6.639, 19.928], [7.23, 3.378, 20.216], [7.564, 1.467, 21.731], [8.926, 10.332, 23.756], [4.888, 4.877, 22.102], [4.723, 8.695, 22.045], [6.531, 8.581, 25.773], [4.802, 10.41, 20.011], [3.836, 3.724, 13.543], [1.278, 1.585, 25.772], [6.969, 1.523, 18.327], [5.911, 8.536, 20.341], [9.081, 4.929, 17.322], [3.724, 5.08, 25.715], [8.97, 1.576, 25.716], [0.661, 8.449, 19.922], [5.414, 8.152, 16.538], [0.078, 1.324, 15.096], [6.361, 3.377, 12.901], [9.268, 8.756, 18.485], [8.528, 0.02, 18.173], [1.643, 6.144, 15.278], [7.311, 6.913, 19.946], [1.545, 8.229, 16.226], [7.45, 8.561, 21.863], [10.067, 3.248, 20.209], [8.896, 1.764, 14.284], [2.381, 2.275, 11.852], [3.482, 8.113, 16.216], [1.825, 8.729, 18.315], [4.119, 7.468, 10.64], [6.361, 8.578, 14.91], [7.718, 10.372, 16.62], [6.12, 9.939, 13.657], [7.787, 2.372, 15.565], [5.483, 4.691, 14.076], [4.703, 3.289, 19.963], [10.16, 10.423, 20.21], [8.139, 6.786, 12.518], [5.386, 6.108, 15.92], [2.373, 0.563, 19.636], [0.29, 5.104, 16.689], [5.57, 3.594, 16.083], [0.85, 5.017, 20.423], [3.899, 4.815, 17.683], [4.184, 1.656, 17.688], [1.255, 4.808, 18.252], [8.51, 6.749, 18.174], [2.23, 8.846, 21.384], [1.913, 10.487, 16.579], [3.01, 3.192, 18.24], [0.408, 8.868, 11.75], [6.424, 5.17, 18.264], [5.528, 0.919, 14.517]]}, "structure_after_r2SCAN": {"cell_angstrom": [10.5, 10.5, 31.0], "elements": "Si O O Si Si Si Si O O Si Si O Si O O O O O O Si O O Si O O O O Si O Si O Si O O O O O O Si O O O Si O Si O Si Si O Si O Si Si O O Si O O O O O O O Si O Si O O O O O O O O O Hf Hf Hf O O O Hf O Hf O Hf O Hf Hf Hf O O O Hf O O Hf Hf O O Hf Hf O O O Hf O O Hf O O Hf O O O O O Hf Hf O O Hf O O Hf O O Hf Hf O O O O O O O O O O O Hf O O O Zr Nb O O O Nb O O Zr O O Nb O O O O O O Nb O Zr O O Nb O O Nb O Zr O O O Zr O O Zr O O O", "tags": "000110000011010101110110011001011111011101001111100011011110010010101010121212222212222122112112112121211122111211212122112212222111211211211122111111111111111111111111111111111111111", "positions_angstrom": [[0.76, 0.581, 5.92], [4.452, 4.374, 8.086], [8.65, 3.185, 6.809], [2.92, 3.668, 12.192], [8.443, 5.233, 9.893], [4.683, 7.5, 6.619], [5.706, 1.906, 6.012], [0.191, 9.733, 6.627], [2.17, 0.05, 5.268], [8.631, 1.666, 6.22], [4.849, 7.334, 12.037], [4.574, 6.036, 12.926], [9.533, 9.768, 7.769], [0.025, 4.222, 14.677], [4.379, 6.017, 6.007], [10.205, 0.766, 17.556], [1.183, 1.844, 6.845], [0.766, 8.744, 14.388], [7.462, 4.181, 10.603], [10.473, 8.177, 13.131], [5.341, 3.475, 5.748], [5.674, 10.206, 9.421], [7.368, 2.936, 11.632], [3.704, 10.429, 7.522], [3.813, 7.754, 7.975], [4.619, 8.707, 12.867], [9.144, 6.025, 11.119], [9.352, 4.511, 7.413], [2.787, 3.875, 6.109], [0.852, 1.031, 16.371], [4.206, 8.718, 5.629], [5.378, 4.771, 16.935], [10.264, 9.856, 9.252], [8.757, 2.579, 12.426], [0.053, 6.524, 13.186], [6.84, 9.85, 11.764], [7.197, 1.58, 5.47], [4.588, 0.591, 11.686], [3.22, 4.351, 9.199], [6.845, 1.725, 10.679], [8.646, 0.603, 7.462], [3.622, 4.107, 10.76], [1.56, 3.396, 7.057], [2.054, 3.38, 8.602], [3.074, 7.316, 9.342], [10.448, 6.798, 16.845], [0.928, 5.307, 13.834], [3.165, 1.042, 10.978], [1.734, 8.182, 9.502], [7.62, 7.162, 7.768], [9.89, 1.242, 5.227], [4.726, 0.668, 8.553], [6.016, 0.369, 10.868], [8.042, 0.161, 13.787], [8.622, 8.436, 7.765], [0.934, 9.339, 10.272], [7.478, 6.436, 9.236], [3.788, 1.531, 9.548], [6.485, 7.237, 11.739], [9.582, 4.357, 9.009], [0.354, 4.46, 6.778], [1.684, 4.66, 12.572], [4.675, 0.869, 5.293], [4.265, 4.461, 6.462], [2.047, -0.067, 10.687], [3.661, 10.243, 5.897], [2.55, 5.816, 9.169], [8.454, 5.859, 7.184], [7.442, 5.522, 13.75], [5.608, 1.663, 7.63], [8.838, 8.249, 13.252], [6.298, 7.531, 6.881], [2.297, 4.846, 21.672], [6.463, 1.358, 25.574], [5.171, 9.965, 16.591], [5.025, 1.357, 24.048], [6.156, 1.413, 20.049], [10.28, 4.852, 24.044], [6.137, 10.106, 23.761], [8.908, 4.851, 25.512], [3.611, 6.612, 23.569], [10.275, 1.356, 24.045], [9.987, 1.358, 21.962], [5.022, 8.358, 24.054], [3.609, 10.11, 23.566], [7.61, 10.105, 25.146], [8.869, 3.097, 23.561], [3.213, 6.759, 21.442], [7.613, 6.604, 25.146], [7.613, 3.102, 25.144], [2.18, 1.376, 21.822], [7.397, 9.905, 19.717], [3.651, 8.362, 25.526], [0.774, 1.395, 20.352], [7.505, 4.954, 21.658], [8.863, 6.607, 23.562], [3.396, 10.264, 21.383], [8.658, 10.006, 21.466], [1.211, 8.357, 25.573], [10.024, 4.88, 21.889], [2.36, 6.607, 25.151], [8.623, 3.112, 21.462], [6.146, 3.105, 23.753], [4.872, 8.23, 18.283], [1.56, 2.439, 16.76], [6.064, 1.351, 16.356], [0.896, 3.104, 23.753], [6.468, 4.853, 25.574], [3.531, 9.933, 17.918], [7.142, 7.546, 17.102], [1.821, 6.563, 19.982], [2.362, 3.104, 25.147], [4.797, 1.399, 21.837], [9.994, 8.266, 21.787], [0.889, 6.606, 23.76], [4.746, 6.543, 20.224], [0.887, 10.108, 23.76], [8.607, 6.655, 21.471], [2.358, 10.108, 25.15], [8.903, 8.356, 25.516], [2.07, 3.055, 19.895], [6.051, 4.865, 20.202], [3.653, 1.357, 25.522], [3.618, 3.103, 23.565], [3.479, 3.121, 21.495], [6.138, 6.607, 23.762], [1.216, 4.854, 25.573], [10.274, 8.357, 24.046], [5.029, 4.854, 24.049], [9.836, 6.402, 19.744], [7.193, 3.165, 20.04], [7.522, 1.24, 21.532], [8.859, 10.107, 23.559], [4.849, 4.645, 21.919], [4.673, 8.486, 21.857], [6.463, 8.356, 25.576], [4.793, 10.192, 19.822], [3.781, 3.586, 13.539], [1.21, 1.36, 25.575], [7.032, 1.309, 18.17], [5.888, 8.324, 20.167], [9.071, 4.735, 17.164], [3.657, 4.855, 25.518], [8.903, 1.351, 25.519], [0.627, 8.234, 19.716], [5.457, 7.992, 16.391], [0.077, 1.167, 14.952], [6.292, 3.271, 12.758], [9.292, 8.542, 18.339], [8.568, -0.18, 18.002], [1.663, 5.983, 15.159], [7.284, 6.718, 19.781], [1.578, 8.044, 16.085], [7.406, 8.348, 21.704], [10.037, 3.034, 20.011], [8.897, 1.672, 14.153], [2.405, 2.167, 11.831], [3.518, 8.015, 16.041], [1.834, 8.53, 18.14], [4.059, 7.431, 10.626], [6.401, 8.444, 14.76], [7.828, 10.192, 16.426], [6.08, 9.817, 13.54], [7.794, 2.262, 15.448], [5.445, 4.555, 13.988], [4.673, 3.081, 19.777], [10.142, 10.212, 20.034], [8.06, 6.685, 12.539], [5.369, 5.957, 15.807], [2.376, 0.355, 19.46], [0.277, 4.929, 16.534], [5.55, 3.446, 15.969], [0.819, 4.806, 20.227], [3.902, 4.679, 17.59], [4.221, 1.482, 17.544], [1.261, 4.623, 18.081], [8.5, 6.534, 18.023], [2.188, 8.641, 21.19], [1.956, 10.324, 16.419], [3.03, 3.019, 18.073], [0.35, 8.779, 11.685], [6.446, 5.001, 18.111], [5.527, 0.804, 14.411]]}, "run_times": ["melt and quench of 2 cells with the learned potential PET-MAD, 64 runs (183 atoms): 2,606 to 5,944 s each on 4 vCPUs (AMD EPYC, Intel Xeon).", "r²SCAN relaxation, 127 runs (183 atoms): 111 to 763 s each on 16 vCPUs (AMD EPYC, Intel Xeon).", "HSE06 single point, 4 runs (183 atoms): 611 to 882 s each on 16 vCPUs (AMD EPYC, Intel Xeon)."]}